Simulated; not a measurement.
{"formula": "Sr4CaAg2", "space_group": "P2_1/m", "property": "orbital make-up of the electronic states", "method": {"name": "r²SCAN, with Löwdin's projections of the states", "program": "our DFT code", "known_error": "In our tests on 61 crystals, our DFT code and VASP agreed within 0.05 eV on a centre and 1 point on a share nine times in ten, but another choice of orbitals often changes a share by 10 to 60% of itself, and typically moves a centre by 0.1 eV, or by 0.3 for an early metal's d and 0.7 for a metal's p."}, "notes": ["Our DFT code projects the states on free atoms' orbitals, made orthogonal by Löwdin's method, and our own script averages over energy, so counts and shares are approximate.", "A shell's centre is the mean energy of the middle 80% of its filled states, over all its element's atoms, and its marks are the means around their 10% and 90% points. Its count includes its share of the bonds, so a formally empty shell has one too.", "Energies are from the Fermi level, and states are counted down to −12 eV. A shell may have gaps between its marks, so its centre is a mean and needn't be a level. Weight in a distant band can pull a mark far out, and the centre too.", "Densities of states are of both spins, and are converged to about 5%, except beside narrow peaks and in dips. Those at the Fermi level are averaged over about 0.1 eV, so beside a steep edge they take in its tail.", "The rest of the states lies in shells that aren't named, such as most elements' outer s, or in no orbital, as between the atoms. Most metals' empty p shells aren't projected on, so their neighbours' counts and shares take in part of that weight.", "The empty d shells of Sr and Ca are projected on for the shares, and not for the counts.", "The d shells of Sr and Ca are wide enough to take in part of the neighbours' states, so their weight at the Fermi level can be too high."], "caution": "The crystal's structure or ground state is in some doubt; see the notes after the results.", "values": {"filled_shells": {"Ag 4d": {"electrons_per_atom": 9.9, "centre_eV": -4.94, "lower_mark_eV": -5.1, "upper_mark_eV": -4.8}}, "states_at_the_fermi_level_per_eV_per_atom": 0.86, "mean_states_per_eV_per_atom_in_ranges_from_the_fermi_level": {"−1.5 to 0 eV": 0.58, "−0.3 to 0 eV": 0.76, "0 to 0.3 eV": 0.97, "0 to 1.5 eV": 1.25}, "shares_at_the_fermi_level_percent": {"Sr 4d": 59, "Ca 3d": 10, "Ag 4d": 1, "the rest": 31}, "states_at_the_fermi_level_per_eV_per_atom_of_its_element": {"Sr 4d": 0.88, "Ca 3d": 0.59, "Ag 4d": 0.033}}, "structure": {"cell": {"a": 8.714, "b": 7.31, "c": 10.09, "beta": 120.65}, "sites": [["Sr", "2e", 0.1358, 0.25, 0.5201], ["Sr", "2e", 0.6521, 0.25, 0.6507], ["Sr", "4f", 0.1643, 0.4996, 0.9218], ["Ca", "2e", 0.5735, 0.25, 0.2389], ["Ag", "2e", 0.2159, 0.25, 0.2289], ["Ag", "2e", 0.4673, 0.25, 0.8792]], "relaxed_in": "r²SCAN", "starting_structure": "a calculated one from the Alexandria database"}, "ground_state": {"method": "r²SCAN", "program": "our DFT code", "energy_above_hull_meV_per_atom": 66, "magnetic_order": "none"}, "notes_on_the_results": {"notes": ["Within 1.5 eV of the Fermi level the density of states, per eV and atom and averaged over about 0.1 eV, is highest (1.57) at +0.90 eV. Within 1.5 eV of the Fermi level it is lowest (0.45) at −0.40 eV.", "The remaining notes are on the crystal's structure and ground state.", "The crystal's relaxation moved far from the starting structure."]}, "run_times": {"this_property": ["Our DFT code, r²SCAN single point with density of states, 2 runs (14 atoms, 100 k-points, 576-point k-mesh for the density of states): 75 s to 2.0 min each on 16 vCPUs (Intel Xeon).", "Of these, the runs added for the analysis of the shells (methods run: r²SCAN) used 33 vCPU-minutes.", "Of these, the runs added for the analysis of the Fermi level (methods run: r²SCAN) used 20 vCPU-minutes.", "A calculation may also rest on runs that weren't added for it."]}}